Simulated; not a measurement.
{"material": "amorphous Nb₄₉Ta₃₁Zr₂₀ oxide", "family": "optical oxide films and glasses", "design": {"base": "Nb", "second": "Ta", "second_percent": 31, "third": "Zr", "third_percent": 20, "fourth": null, "fourth_percent": 0}, "nominal_atomic_percent": {"Nb": 14.41, "O": 70.59, "Ta": 9.12, "Zr": 5.88}, "method": "One cell of this glass, which learned potentials quenched from the melt and DFT then relaxed. One cell's values scatter about the glass's. Springs kept the hot anions from pairing. So fast a quench leaves more disorder than a real glass has, and the composition may really crystallise or unmix. VASP then calculated the cells in r²SCAN+rVV10 at one k-point, without spin. A cell counts as relaxed if no force is over 0.15 eV/Å. A learned potential proposes how the ions follow a strain or a field, and directions in which it slides are pinned. That can leave one cell's modulus a fifth too high. The moduli are Voigt's averages, an upper bound. Neighbours are counted within 1.32 times the cation's usual distance to its three nearest anions, and their means are over the cations. The mean bond length averages each kind of bond's median. The formation energy is from the elements' crystals and molecules, whose runs had their own cutoff and k-meshes, with no correction. The electrons' responses are plain r²SCAN's. The spectrum is of independent electrons on a finer mesh, with the empty bands raised by HSE06's shift. Tauc's line is fitted where α is 30,000 to 200,000 per cm, and no gap is given where it ends well below the cells' lowest transitions. The index is at 633 nm, from ε∞ in a finite field, with that spectrum's dispersion.", "check_against_measurements": {"summary": "Against measurements on dense films and bulk glasses of oxides and oxynitrides, this method's mean error, and its root-mean-square error in a change, were: density 1% low and 5% (45 cases); Young's modulus 18% low and 21% (29 cases); index 1% high and 3% (34 cases); dielectric constant κ 3% low and 37% (76 cases); Tauc gap 13% low and 23% (31 cases, and 1 with no value). Over amorphous materials of all sorts, they were 1% high and 2% for 50 bond lengths, and 1% high and 13% for 53 coordination numbers. No formation energy or thermal conductivity was compared.", "properties": {"density": {"bar": "met", "least_change_taken_as_resolved": "12%"}, "Young's modulus": {"bar": "missed, with an error in a change of 21% (23% among films), against a bar of 11% and 64% for predicting no change", "least_change_taken_as_resolved": "26%"}, "refractive index": {"bar": "missed, with an error in a change of 4.1% among films, against a bar of 3.5% and 19% for predicting no change", "least_change_taken_as_resolved": "7%"}, "dielectric constant κ": {"bar": "missed, with an error in a change of 37% (45% among films), against a bar of 15% and 90% for predicting no change", "least_change_taken_as_resolved": "57%"}, "Tauc gap": {"bar": "missed, with an error in a change of 23%, against a bar of 9% and 39% for predicting no change", "least_change_taken_as_resolved": "26%"}, "mean bond length": {"bar": "missed, with an error in a change of 2.7% among films, against a bar of 2% and 22% for predicting no change", "least_change_taken_as_resolved": "4%"}, "mean coordination number": {"bar": "missed, with an error in a change of 13% (15% among films), against a bar of 10% and 69% for predicting no change", "least_change_taken_as_resolved": "17%"}}}, "atoms_in_the_cell": {"Nb": 15, "O": 72, "Ta": 9, "Zr": 6}, "density_g_per_cm3": 5.639, "youngs_modulus_gpa": 95.396, "mean_coordination": 6.067, "mean_bond_length_angstrom": 2.017, "formation_energy_ev_per_atom": -3.044, "static_dielectric_constant": 19.613, "refractive_index": 2.169, "tauc_gap_ev": 4.231, "bulk_modulus_gpa": 76.013, "shear_modulus_gpa": 36.951, "electronic_dielectric_constant": 4.489, "hse06_gap_between_levels_at_gamma_ev": 4.208, "failures": [], "structure_from_the_learned_potential": {"cubic_cell_side_angstrom": 11.146, "positions_angstrom": {"Nb": [[6.234, 2.237, 4.061], [0.508, 2.256, 0.283], [8.917, 9.895, 10.981], [1.787, 3.7, 4.685], [7.325, 2.784, 7.474], [10.258, 4.865, 2.648], [5.821, 9.877, 5.366], [6.361, 1.204, 9.801], [0.782, 9.879, 9.655], [8.418, 6.223, 0.151], [7.238, 7.745, 8.238], [6.078, 6.085, 5.32], [0.094, 1.178, 5.258], [3.676, 3.761, 7.369], [10.895, 7.668, 7.713]], "O": [[3.378, 2.702, 5.696], [1.702, 6.197, 1.164], [6.811, 2.967, 9.511], [9.255, 7.98, 0.131], [7.537, 0.19, 10.783], [9.712, 0.471, 5.969], [10.36, 5.674, 10.829], [0.714, 7.007, 6.241], [4.039, 10.117, 3.819], [7.501, 10.255, 5.95], [9.993, 9.465, 3.791], [5.164, 6.14, 2.654], [11.084, 0.848, 1.211], [5.49, 0.76, 5.097], [2.601, 10.453, 8.827], [3.813, 4.869, 8.953], [0.901, 8.546, 2.384], [1.19, 0.696, 10.064], [0.283, 2.978, 5.746], [10.399, 0.763, 3.557], [7.366, 7.033, 1.554], [2.205, 4.84, 6.327], [3.486, 10.869, 0.266], [0.527, 4.896, 3.929], [8.635, 4.651, 1.215], [2.271, 8.729, 5.32], [9.084, 7.873, 7.453], [4.322, 5.908, 6.136], [5.312, 8.003, 4.842], [11.003, 9.623, 0.438], [10.733, 3.088, 9.951], [3.147, 7.858, 7.536], [8.927, 3.67, 7.864], [4.729, 8.979, 9.702], [3.015, 4.229, 3.004], [7.647, 8.863, 9.616], [6.069, 3.236, 2.215], [8.367, 5.92, 9.366], [7.246, 6.701, 3.948], [6.137, 4.351, 4.473], [5.698, 9.234, 1.062], [4.805, 0.331, 8.982], [1.716, 2.011, 3.889], [1.625, 10.68, 3.292], [1.606, 0.37, 5.932], [0.048, 3.562, 1.539], [6.532, 5.257, 0.088], [2.433, 2.333, 0.31], [7.202, 1.013, 8.02], [2.019, 8.77, 10.829], [3.649, 8.138, 2.138], [4.347, 1.766, 3.245], [5.521, 3.549, 7.248], [4.013, 4.621, 0.713], [3.062, 2.372, 8.491], [0.099, 7.873, 9.606], [0.467, 9.428, 7.793], [4.127, 10.437, 6.392], [2.674, 6.725, 3.936], [8.779, 4.445, 3.637], [10.209, 6.605, 2.107], [7.558, 1.259, 3.36], [7.134, 6.229, 6.77], [6.833, 9.749, 3.652], [4.077, 6.975, 0.087], [10.015, 10.523, 9.615], [9.02, 10.39, 1.663], [5.889, 6.704, 9.077], [4.818, 1.884, 10.939], [7.418, 2.51, 5.649], [11.076, 5.65, 8.173], [5.904, 8.842, 7.323]], "Ta": [[2.6, 6.869, 5.891], [10.965, 10.291, 2.386], [9.961, 4.674, 9.178], [3.3, 5.931, 2.087], [4.942, 5.629, 10.306], [4.018, 9.433, 7.998], [2.487, 8.956, 3.507], [3.176, 1.005, 9.951], [4.004, 9.046, 0.27]], "Zr": [[8.63, 10.832, 4.307], [3.275, 0.694, 4.737], [7.027, 5.058, 2.545], [6.033, 8.118, 2.708], [4.148, 2.793, 1.553], [0.275, 7.478, 0.558]]}}, "structure_relaxed_by_dft": {"cubic_cell_side_angstrom": 11.161, "positions_angstrom": {"Nb": [[6.342, 2.275, 4.038], [0.541, 2.256, 0.279], [8.928, 9.91, 10.849], [1.783, 3.581, 4.683], [7.302, 2.887, 7.476], [10.272, 4.87, 2.646], [5.97, 9.855, 5.519], [6.346, 1.267, 9.793], [0.788, 9.917, 9.592], [8.399, 6.278, 0.16], [7.27, 7.64, 8.28], [6.075, 6.095, 5.32], [0.318, 0.875, 5.102], [3.666, 3.859, 7.392], [10.911, 7.65, 7.703]], "O": [[3.438, 2.751, 5.73], [1.696, 6.205, 1.158], [6.769, 3.054, 9.511], [9.286, 7.996, 0.152], [7.591, 0.229, 10.641], [10.016, 0.148, 5.921], [10.363, 5.711, 10.842], [0.697, 6.993, 6.215], [3.743, 10.289, 3.68], [7.65, 10.149, 6.095], [9.716, 9.394, 3.602], [5.144, 6.219, 2.694], [0.108, 0.813, 1.253], [5.666, 0.712, 5.14], [2.62, 10.48, 8.815], [3.777, 4.932, 8.989], [0.869, 8.663, 2.268], [1.192, 0.72, 10.029], [0.355, 2.732, 5.623], [10.257, 0.743, 3.483], [7.377, 7.111, 1.584], [2.179, 4.817, 6.321], [3.429, 10.909, 0.279], [0.535, 4.786, 3.92], [8.658, 4.711, 1.201], [2.359, 8.734, 5.405], [9.096, 7.834, 7.449], [4.299, 5.905, 6.134], [5.302, 8.06, 4.863], [10.965, 9.674, 0.329], [10.769, 3.1, 9.962], [3.131, 7.815, 7.6], [8.912, 3.743, 7.907], [4.696, 8.974, 9.769], [3.036, 4.233, 3.011], [7.648, 8.805, 9.643], [6.099, 3.281, 2.201], [8.374, 5.978, 9.383], [7.245, 6.758, 3.986], [6.153, 4.388, 4.462], [5.641, 9.299, 1.133], [4.816, 0.328, 9.008], [1.922, 1.892, 3.83], [1.111, 10.546, 3.709], [1.844, 0.364, 6.03], [0.01, 3.538, 1.523], [6.531, 5.32, 0.154], [2.445, 2.372, 0.298], [7.134, 1.108, 7.982], [1.993, 8.795, 10.797], [3.53, 8.194, 2.159], [4.499, 1.799, 3.322], [5.517, 3.662, 7.229], [4.029, 4.622, 0.752], [3.12, 2.418, 8.517], [0.076, 7.888, 9.582], [0.525, 9.393, 7.742], [4.256, 10.423, 6.443], [2.602, 6.764, 3.933], [8.758, 4.496, 3.619], [10.281, 6.613, 2.131], [7.617, 1.276, 3.314], [7.129, 6.192, 6.783], [6.804, 9.826, 3.74], [4.073, 6.998, 0.151], [10.043, 10.541, 9.481], [8.95, 10.485, 1.473], [5.89, 6.664, 9.129], [4.822, 1.885, 10.978], [7.47, 2.548, 5.657], [11.13, 5.645, 8.205], [5.905, 8.764, 7.386]], "Ta": [[2.588, 6.865, 5.897], [10.799, 10.297, 2.299], [9.994, 4.689, 9.22], [3.275, 5.973, 2.115], [4.908, 5.633, 10.387], [4.039, 9.379, 8.048], [2.355, 9.018, 3.573], [3.184, 1.02, 9.939], [3.942, 9.089, 0.338]], "Zr": [[8.655, 10.862, 4.359], [3.52, 0.764, 4.936], [7.025, 5.118, 2.533], [6.044, 8.18, 2.757], [4.149, 2.791, 1.617], [0.274, 7.512, 0.513]]}}, "run_times": ["melt and quench on the learned potential PET-MAD-S 1.6 (with VASP's single points, to correct its pressure), 6 runs (102 atoms): 4,000 to 9,154 s each on 4 vCPUs (AMD EPYC, Intel Xeon).", "r²SCAN+rVV10 relaxation in VASP, 6 runs (102 atoms): 447 to 1,849 s each on 16 vCPUs (AMD EPYC, Intel Xeon).", "r²SCAN response to a field in VASP, 4 runs (102 atoms): 3,177 to 4,933 s each on 16 vCPUs (AMD EPYC, Intel Xeon).", "r²SCAN response to a field in VASP (again, by damped steps, as the Born charges had missed their sum rule), 2 runs (102 atoms): 4,996 to 6,195 s each on 16 vCPUs (AMD EPYC, Intel Xeon).", "r²SCAN+rVV10 force constants in VASP, 4 runs (102 atoms): 819 to 1,054 s each on 16 vCPUs (AMD EPYC).", "r²SCAN+rVV10 elastic constants in VASP, 6 runs (102 atoms): 1,000 to 3,512 s each on 16 vCPUs (AMD EPYC, Intel Xeon).", "HSE06 levels in VASP, 4 runs (102 atoms): 278 to 356 s each on 16 vCPUs (AMD EPYC, Intel Xeon).", "r²SCAN optical spectrum in VASP, 4 runs (102 atoms): 641 to 1,116 s each on 16 vCPUs (AMD EPYC, Intel Xeon)."]}